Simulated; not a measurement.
{"material": "amorphous SiO₂/largely crystalline HfO₂ with an oxide layer of C, at 10.9×10¹⁴ cations/cm²", "family": "thinner and thicker dipole layers between amorphous silica and largely crystalline hafnia", "design": {"dopant": "C", "codopant": null, "share": 50, "cations": 12}, "added_cations_1e14_per_cm2": {"C": 10.88}, "method": "Learned potentials made this structure. NEP89 quenched the two films, and PET-MAD relaxed them, and then, with every mass set to 25 u, melted the middle of the stack at 5000 K, held it at 3200 K for 4.5 ps, cooled it to 1400 K in 9 ps and then to 100 K, and relaxed it. r²SCAN at 500 eV (PAW, Γ point, dipole correction) then relaxed it for up to 12 steps, towards 0.12 eV/Å. Atoms tagged 0 stayed where the potentials put them, and those tagged 2 moved as one body. The undoped stacks' and crystalline oxides' values were calculated beforehand in the DFT code, with the same PAW files. A threshold shift is the vacuum step of a blank, which is the same stack with a layer of HfO₂, less this stack's. In trials with C alone, at eight cations a cell, no chain of bonds joined the silica to the hafnia in 12 of 16 cells. The shift of such a cell is that of two separate faces with the oxide between them, and not of a bonded gate stack. About half of the carbon was free CO₂. The blank's layer has as many cations as this one. What HSE06 adds to the blank is taken from a blank with eight. No cell was tested for whether bonds still join the silica to the hafnia.", "check_against_measurements": "At this dose the method failed its check. With La, Al and Y, mean shifts from the blank were 0.37 V off, where predicting no shift gives 0.29, though the three came out in the measured order. From the stack with no layer, which wasn't the check's zero, they were 0.20 V off. The measured values were interpolated or scaled from other doses, and the other elements and quantities are unchecked at this one. No measured shift was compared for C.", "limits": "There is no silicon channel, gate metal or fixed charge, and the layer was put at the interface by hand. The potentials have no explicit long-range electrostatics. PET-MAD's energies favour large dipoles more than r²SCAN's do, so it probably exaggerates differences between layers. The slab's free faces can set its gap. The melt's height is fixed by an assumed volume for each oxide, which the added thickness mostly repeats.", "note": "This is one small glass. Its step scatters from glass to glass by 0.6 to 1.2 V, depending on the layer, so only the mean of many is a prediction. A state's shares are as the DFT code divides it among the atoms, and another division would give other shares.", "zero_of_the_shifts": "The blank only adds HfO₂ to HfO₂, which should shift nothing, yet its vacuum step lies 0.41 ± 0.05 V from that of the stack with no layer, for an unknown cause. So the zero of these shifts is unsure by about that much, and those from the blank were mostly more negative than the measured ones.", "r2SCAN": {"vacuum_step_hafnia_less_silica_eV": 0.836, "slab_gap_eV": 3.387, "highest_filled_state_shares": {"O": 0.95, "Si": 0.0, "Hf": 0.05, "C": 0.0}, "lowest_empty_state_shares": {"O": 0.69, "Si": 0.3, "Hf": 0.0, "C": 0.01}, "threshold_shift_V": -1.947, "largest_force_left_eV_per_angstrom": 0.323, "dopants": {"C": {"effective_coordination_number": 2.0, "oxygen_bond_angstrom": 1.16, "share_of_its_oxygens_on_Si": 0.0, "share_of_its_oxygens_on_Hf": 0.04}}, "Si_O_Si_bridges": 48, "oxygens_on_one_Si": 0, "O_O_bonds": 0}, "structure_from_the_learned_potentials": {"cell_angstrom": [10.5, 10.5, 32.0], "elements": "O O O Si O Si Si Si O O O O O O Si O Si Si O O O O O O Si O Si O O Si Si Si O Si O O O Si Si O O O O O O O O Si O O O Si O Si O O O O O O Si O Si O Si O Si O Si O Si O O O O O O O Hf O O O O O O Hf Hf Hf O Hf O Hf O O Hf O O O O O O O O O O Hf O O Hf O O O O Hf O Hf Hf O O O O Hf O Hf O O Hf O O O Hf Hf O O Hf Hf Hf Hf O Hf Hf O O Hf O O O C C O C O C O O O O O O O C O O C O C O O C C O C O C O O O O O C", "tags": "101000111111111001111000110001010101111100111011101011100000001001110000112112112122122211111222121211211222112211112222212112211111212222212221111111111111111111111111111111111111", "positions_angstrom": [[5.705, 7.848, 11.334], [4.009, 0.845, 5.66], [1.194, 1.484, 12.038], [4.506, 9.771, 5.775], [3.148, 3.468, 6.128], [2.521, 4.906, 6.724], [3.265, 4.952, 9.664], [9.102, 2.96, 9.174], [5.416, 10.376, 12.232], [9.815, 5.657, 10.829], [9.292, 2.456, 12.4], [10.33, 9.114, 12.154], [6.575, 2.299, 12.616], [8.43, 7.249, 12.247], [5.281, 1.478, 12.03], [4.399, 2.02, 8.02], [7.486, 9.611, 5.967], [3.983, 2.009, 9.586], [3.721, 1.573, 12.564], [3.003, 0.819, 10.138], [7.715, 9.677, 11.705], [7.993, 0.663, 5.826], [10.472, 0.589, 6.21], [8.596, 8.468, 5.552], [6.186, 9.393, 11.238], [7.2, 5.973, 10.259], [9.773, 7.464, 6.108], [3.448, 8.718, 5.064], [9.188, 4.302, 8.238], [2.57, 0.711, 11.716], [3.411, 1.947, 6.723], [8.315, 5.858, 11.427], [0.634, 7.739, 5.219], [0.234, 2.722, 11.675], [2.069, 1.305, 7.381], [1.155, 8.238, 10.005], [2.362, 9.599, 12.019], [8.916, 8.636, 11.546], [0.849, 5.581, 11.389], [7.893, 3.014, 10.271], [2.666, 6.396, 6.016], [0.243, 10.16, 8.606], [9.083, 8.469, 9.931], [3.235, 3.38, 9.991], [0.897, 4.146, 12.172], [9.349, 5.873, 6.036], [5.911, 9.834, 9.7], [1.243, 8.473, 11.624], [1.856, 5.539, 10.141], [8.902, 1.745, 8.104], [5.324, 1.931, 10.477], [9.834, 4.478, 6.749], [4.539, 5.669, 10.36], [7.86, 3.052, 11.914], [10.462, 2.773, 10.059], [1.863, 9.152, 6.904], [10.144, 7.732, 7.685], [6.03, 9.548, 5.194], [9.42, 3.087, 5.944], [0.948, 4.583, 6.898], [9.185, 1.55, 6.504], [3.348, 5.159, 8.082], [5.76, 6.701, 10.165], [7.209, 9.273, 7.53], [2.166, 7.961, 5.79], [6.783, 4.178, 19.236], [10.412, 8.622, 9.015], [7.847, 4.622, 12.372], [1.078, 0.036, 7.266], [4.611, 9.432, 7.373], [5.838, 8.989, 8.328], [5.655, 7.423, 8.716], [0.237, 9.168, 15.741], [8.329, 7.557, 22.698], [1.693, 4.269, 26.883], [5.686, 4.308, 23.232], [8.646, 9.571, 21.179], [4.132, 0.76, 26.933], [9.727, 0.755, 21.591], [8.248, 4.284, 22.709], [1.728, 2.522, 24.927], [3.742, 1.176, 19.812], [1.692, 0.769, 26.88], [6.945, 7.763, 26.884], [0.538, 0.772, 23.275], [5.57, 4.263, 25.41], [0.321, 4.265, 25.408], [8.238, 6.012, 26.508], [3.426, 9.347, 21.295], [7.287, 2.482, 22.659], [8.48, 2.132, 21.061], [1.775, 6.105, 22.736], [5.811, 7.771, 23.313], [4.135, 4.262, 26.934], [5.569, 0.761, 25.411], [9.382, 0.765, 26.936], [3.136, 3.229, 21.67], [1.73, 9.513, 24.926], [1.858, 3.503, 17.713], [9.385, 4.264, 26.934], [5.89, 9.41, 21.294], [0.658, 9.552, 21.267], [9.701, 2.516, 25.118], [5.728, 2.446, 21.31], [8.853, 6.52, 19.819], [8.236, 9.512, 26.509], [9.706, 9.517, 25.12], [4.453, 2.512, 25.12], [7.253, 9.482, 22.771], [9.923, 4.62, 19.031], [6.98, 6.014, 24.925], [9.704, 6.014, 25.114], [0.67, 6.421, 21.128], [4.83, 4.344, 21.175], [0.506, 7.838, 23.272], [4.651, 0.563, 21.517], [8.235, 2.514, 26.511], [4.454, 9.511, 25.118], [6.981, 9.508, 24.927], [6.944, 4.266, 26.881], [1.694, 7.762, 26.877], [2.57, 2.631, 19.79], [1.731, 6.01, 24.922], [9.947, 7.939, 21.536], [3.45, 0.621, 16.088], [4.455, 6.011, 25.118], [0.319, 0.767, 25.41], [5.868, 0.67, 23.237], [3.031, 7.778, 23.155], [3.903, 4.064, 19.412], [2.022, 9.543, 22.776], [1.739, 2.44, 22.835], [9.386, 7.762, 26.93], [8.391, 0.71, 23.142], [0.322, 7.763, 25.406], [5.573, 7.761, 25.411], [2.986, 6.011, 26.506], [2.984, 2.513, 26.509], [4.134, 7.761, 26.934], [7.153, 5.86, 22.866], [2.986, 9.51, 26.508], [6.978, 2.512, 24.928], [6.942, 0.762, 26.881], [4.535, 7.685, 21.756], [5.986, 6.092, 21.208], [1.406, 0.873, 18.378], [6.552, 0.12, 15.547], [6.798, 9.405, 18.313], [9.408, 5.561, 19.44], [2.049, 7.955, 14.954], [1.146, 8.564, 15.343], [3.106, 0.817, 22.859], [9.581, 2.412, 16.654], [5.4, 6.738, 17.425], [5.738, 9.867, 18.368], [1.294, 6.935, 12.222], [10.028, 3.265, 16.009], [7.009, 4.113, 15.563], [6.368, 2.227, 18.058], [5.478, 5.417, 14.408], [2.26, 4.539, 17.337], [3.488, 5.842, 21.702], [0.944, 4.28, 23.248], [3.813, 1.684, 15.806], [9.146, 1.564, 17.314], [6.24, 4.76, 14.978], [2.61, 5.554, 16.941], [4.14, 2.767, 15.547], [6.577, 3.189, 18.652], [1.784, 10.271, 18.291], [7.838, 8.894, 18.25], [8.611, 7.074, 15.985], [7.856, 7.678, 15.351], [4.83, 7.055, 18.374], [8.603, 0.352, 14.49], [0.919, 2.057, 20.987], [9.363, 6.453, 16.618], [2.12, 9.178, 18.186], [4.262, 7.398, 19.329], [7.579, 0.229, 15.015]]}, "structure_after_r2SCAN": {"cell_angstrom": [10.5, 10.5, 32.0], "elements": "O O O Si O Si Si Si O O O O O O Si O Si Si O O O O O O Si O Si O O Si Si Si O Si O O O Si Si O O O O O O O O Si O O O Si O Si O O O O O O Si O Si O Si O Si O Si O Si O O O O O O O Hf O O O O O O Hf Hf Hf O Hf O Hf O O Hf O O O O O O O O O O Hf O O Hf O O O O Hf O Hf Hf O O O O Hf O Hf O O Hf O O O Hf Hf O O Hf Hf Hf Hf O Hf Hf O O Hf O O O C C O C O C O O O O O O O C O O C O C O O C C O C O C O O O O O C", "tags": "101000111111111001111000110001010101111100111011101011100000001001110000112112112122122211111222121211211222112211112222212112211111212222212221111111111111111111111111111111111111", "positions_angstrom": [[5.705, 7.843, 11.33], [4.009, 0.845, 5.66], [1.177, 1.468, 12.012], [4.506, 9.771, 5.775], [3.148, 3.468, 6.128], [2.521, 4.906, 6.724], [3.264, 4.949, 9.665], [9.095, 2.961, 9.171], [5.406, 10.372, 12.226], [9.814, 5.646, 10.843], [9.284, 2.463, 12.395], [10.324, 9.102, 12.149], [6.571, 2.293, 12.606], [8.42, 7.246, 12.25], [5.272, 1.473, 12.036], [4.399, 2.02, 8.02], [7.486, 9.611, 5.967], [3.981, 2.006, 9.586], [3.709, 1.566, 12.553], [3.001, 0.813, 10.13], [7.707, 9.673, 11.702], [7.993, 0.663, 5.826], [10.472, 0.589, 6.21], [8.596, 8.468, 5.552], [6.179, 9.39, 11.236], [7.204, 5.979, 10.256], [9.773, 7.464, 6.108], [3.448, 8.718, 5.064], [9.188, 4.302, 8.238], [2.562, 0.704, 11.709], [3.411, 1.947, 6.723], [8.312, 5.857, 11.43], [0.634, 7.739, 5.219], [0.228, 2.718, 11.671], [2.069, 1.305, 7.381], [1.15, 8.232, 10.002], [2.355, 9.594, 12.007], [8.907, 8.632, 11.55], [0.85, 5.571, 11.399], [7.885, 3.015, 10.265], [2.666, 6.396, 6.016], [0.243, 10.16, 8.606], [9.079, 8.464, 9.933], [3.232, 3.378, 9.986], [0.903, 4.132, 12.166], [9.349, 5.873, 6.036], [5.905, 9.834, 9.699], [1.236, 8.465, 11.624], [1.86, 5.536, 10.152], [8.902, 1.745, 8.104], [5.317, 1.926, 10.481], [9.834, 4.478, 6.749], [4.543, 5.662, 10.353], [7.85, 3.054, 11.909], [10.453, 2.775, 10.056], [1.863, 9.152, 6.904], [10.144, 7.732, 7.685], [6.03, 9.548, 5.194], [9.42, 3.087, 5.944], [0.948, 4.583, 6.898], [9.185, 1.55, 6.504], [3.348, 5.159, 8.082], [5.76, 6.698, 10.163], [7.209, 9.273, 7.53], [2.166, 7.961, 5.79], [6.467, 4.157, 19.25], [10.405, 8.623, 9.018], [7.831, 4.621, 12.366], [1.078, 0.036, 7.266], [4.611, 9.432, 7.373], [5.838, 8.989, 8.328], [5.655, 7.423, 8.716], [0.545, 9.436, 15.597], [7.816, 7.612, 22.63], [1.198, 4.324, 26.824], [5.175, 4.372, 23.156], [8.122, 9.629, 21.106], [3.637, 0.815, 26.874], [9.211, 0.81, 21.526], [7.734, 4.346, 22.63], [1.234, 2.577, 24.868], [3.216, 1.217, 19.719], [1.197, 0.824, 26.821], [6.45, 7.818, 26.825], [0.032, 0.831, 23.208], [5.075, 4.318, 25.351], [-0.173, 4.32, 25.349], [7.743, 6.067, 26.449], [2.913, 9.408, 21.24], [6.776, 2.54, 22.594], [7.95, 2.179, 20.983], [1.252, 6.165, 22.673], [5.304, 7.825, 23.244], [3.64, 4.317, 26.875], [5.075, 0.816, 25.352], [8.888, 0.82, 26.877], [2.632, 3.268, 21.602], [1.236, 9.568, 24.867], [1.34, 3.738, 17.679], [8.891, 4.319, 26.874], [5.374, 9.476, 21.237], [0.148, 9.612, 21.201], [9.206, 2.572, 25.059], [5.214, 2.504, 21.239], [8.338, 6.718, 19.696], [7.741, 9.566, 26.45], [9.211, 9.572, 25.061], [3.958, 2.566, 25.061], [6.737, 9.542, 22.711], [9.405, 4.784, 18.971], [6.485, 6.069, 24.865], [9.209, 6.069, 25.055], [0.131, 6.475, 21.06], [4.314, 4.403, 21.126], [-0.001, 7.898, 23.206], [4.14, 0.624, 21.463], [7.74, 2.569, 26.452], [3.96, 9.566, 25.059], [6.486, 9.563, 24.868], [6.45, 4.321, 26.821], [1.199, 7.817, 26.818], [2.058, 2.687, 19.736], [1.236, 6.065, 24.862], [9.436, 8.007, 21.481], [3.282, 0.751, 16.098], [3.96, 6.066, 25.058], [-0.176, 0.822, 25.351], [5.364, 0.73, 23.166], [2.518, 7.834, 23.088], [3.411, 4.106, 19.336], [1.511, 9.607, 22.719], [1.224, 2.493, 22.777], [8.891, 7.817, 26.871], [7.889, 0.772, 23.077], [-0.173, 7.818, 25.346], [5.078, 7.816, 25.352], [2.491, 6.066, 26.447], [2.49, 2.568, 26.45], [3.64, 7.816, 26.875], [6.641, 5.919, 22.808], [2.491, 9.565, 26.449], [6.483, 2.567, 24.868], [6.447, 0.817, 26.821], [4.016, 7.746, 21.708], [5.473, 6.145, 21.13], [0.89, 1.009, 18.264], [6.384, 0.415, 15.302], [7.11, 9.61, 18.186], [8.902, 5.74, 19.362], [2.421, 8.247, 14.915], [1.488, 8.841, 15.263], [2.597, 0.878, 22.795], [9.464, 3.326, 15.878], [5.428, 6.726, 17.669], [5.964, 9.698, 18.303], [1.29, 6.93, 12.225], [10.09, 4.043, 15.212], [6.974, 4.825, 15.556], [6.362, 2.058, 18.271], [5.245, 5.621, 14.23], [1.901, 4.745, 17.429], [2.955, 5.9, 21.621], [0.45, 4.338, 23.178], [3.806, 1.772, 15.948], [8.846, 2.605, 16.541], [6.105, 5.222, 14.894], [2.359, 5.737, 17.082], [4.307, 2.805, 15.793], [6.424, 3.086, 18.791], [1.324, 10.42, 18.324], [8.261, 9.507, 18.023], [8.629, 7.361, 16.031], [7.78, 7.86, 15.415], [4.686, 7.118, 18.462], [8.555, 0.266, 14.503], [0.408, 2.115, 20.915], [9.475, 6.853, 16.643], [1.711, 9.34, 18.327], [3.916, 7.535, 19.232], [7.472, 0.339, 14.904]]}, "run_times": ["melt and quench of 2 cells with the learned potential PET-MAD, 64 runs (180 atoms): 2,877 to 6,051 s each on 4 vCPUs (AMD EPYC, Intel Xeon).", "r²SCAN relaxation, 117 runs (180 atoms): 285 to 1,718 s each on 16 vCPUs (AMD EPYC, Intel Xeon).", "HSE06 single point, 3 runs (180 atoms): 545 to 676 s each on 16 vCPUs (AMD EPYC).", "r²SCAN relaxation, 4 runs (180 atoms): 902 to 1,943 s each on 16 vCPUs (AMD EPYC, Intel Xeon)."]}